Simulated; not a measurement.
{"formula": "Li3NbO4", "space_group": "I-43m", "property": "band gap under pressure", "method": {"name": "r²SCAN, from cells of slightly less and more volume with the shape and atoms relaxed, at 0 K", "program": "dft", "known_error": "In our tests of r²SCAN on nine mostly stiff crystals without moments, the gap's dE/d ln V was on average 1.0 eV from the measured one and its dE/dP 7 meV per GPa, though a soft crystal's error per GPa can be many times that."}, "notes": ["The remaining notes are on the crystal's structure and ground state.", "In a wide-gap oxide of Ti, V, Nb, Ta, Mo or W, the gap in r²SCAN is typically 0 to 15% below the measured edge of absorption, by our tests."], "caution": "Some of these results are doubtful; see the notes after them.", "structure": {"cell": {"a": 8.397}, "sites": [["Li", "24g", 0.121, 0.121, 0.3938], ["Nb", "8c", 0.3594, 0.3594, 0.3594], ["O", "8c", 0.1134, 0.1134, 0.1134], ["O", "24g", 0.1229, 0.1229, 0.6373]], "relaxed_in": "r²SCAN", "starting_structure": "a measured one from the Crystallography Open Database"}, "values": {"gap_slope_with_pressure_meV_per_GPa": -6.0, "gap_slope_with_log_volume_eV": 0.63, "least_direct_gap_slope_with_log_volume_eV": 0.73, "hydrostatic_bulk_modulus_GPa": 104}, "ground_state": {"method": "r²SCAN", "program": "dft", "energy_above_hull_meV_per_atom": 0, "band_gap_eV": 4.48, "magnetic_order": "none"}, "notes_on_the_results": {"notes": ["With 2% less and more volume (steps of 0.02 in ln V), and the shape and atoms relaxed, the pressure changes by +2.20 and −1.98 GPa, which is a bulk modulus of 104 GPa.", "The r²SCAN gap changes by −14 meV when squeezed and by +11 meV when stretched, so dE/d ln V is 0.63 eV and dE/dP is −6.0 meV per GPa.", "The least direct gap changes by −14 meV when squeezed and by +15 meV when stretched, so its dE/d ln V is 0.73 eV and its dE/dP is −7.0 meV per GPa.", "A slope of under 1 eV in the volume is within the method's error, so even its sign is unsure."]}, "run_times": {"this_property": ["r²SCAN relaxation in a fixed cell, 3 runs (32 atoms, 5×5×5 k-mesh): from 19 s to 51 s (both of those: 6 steps) on 16 vCPUs (AMD EPYC), summing to 91 s.", "r²SCAN single point with band energies, 3 runs (32 atoms, 32 k-points): from 9 s (bands at 8 k-points) to 10 s (bands at 9 k-points) on 4 vCPUs (AMD EPYC), summing to 28 s.", "Together these used 26 vCPU-minutes."]}}